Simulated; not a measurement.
{"formula": "GdCu(SeO3)2Cl", "space_group": "P-1", "property": "electric field gradients and quadrupole couplings", "method": {"name": "r²SCAN+U (U = 3 eV on Cu)", "program": "dft", "known_error": "In our tests on 74 crystals, none a known magnet or with a U, 83 quadrupole couplings lay typically 10% from the measured ones, but small ones can be far off, and in four salts with nearly degenerate d orbitals Fe's Mössbauer splittings were mostly 1.6 to 3 times too large."}, "notes": ["The gradients are for atoms at rest. Vzz is the tensor's principal value of largest size. A coupling is the size of eQVzz/h, for the isotope's tabulated quadrupole moment Q (Stone, IAEA, INDC(NDS)-0833, 2021). A site's number counts its element's sites in the structure's order.", "Spin–orbit coupling is left out, which can move the gradients at and beside Gd. In our tests it moved some heavy elements' by next to nothing, and Bi's in Bi₂Se₃ by over half.", "The gradient at Gd1 and Gd2 is less sure than the known error says: in our tests on three metals, Gd's was 0.4 to 1.6 times the measured one.", "The gradients are those of the magnetic state, whose order, uneven filling of the orbitals or slight distortion can give a site a gradient or an asymmetry that the structure's symmetry forbids. Where it makes a site's atoms differ, the largest is given. An NQR line leaves out the hyperfine field of that order, which would split it.", "The remaining notes are on the crystal's structure and ground state.", "In our tests on ten oxides and oxychlorides of divalent Cu, the gap in r²SCAN with a U missed measured ones by 0.4 eV on average, and was from 1.0 too narrow to 0.4 too wide.", "r²SCAN+U can choose the wrong magnetic order, or give one to a crystal that really has none."], "caution": "Some of these results are doubtful; see the notes after them.", "values": {"sites": {"Gd1": {"Vzz_1e21_V_per_m2": -8.34, "asymmetry": 0.92, "isotope": "155Gd", "quadrupole_coupling_size_MHz": 256, "highest_NQR_line_MHz": 145}, "Gd2": {"Vzz_1e21_V_per_m2": 10.3, "asymmetry": 0.93, "isotope": "155Gd", "quadrupole_coupling_size_MHz": 318, "highest_NQR_line_MHz": 180}, "Cu1": {"Vzz_1e21_V_per_m2": -13.8, "asymmetry": 0.09, "Vzz_axis": "at 79° to its shortest bond (to O)", "isotope": "63Cu", "quadrupole_coupling_size_MHz": 73.6, "highest_NQR_line_MHz": 36.8}, "Cu2": {"Vzz_1e21_V_per_m2": -15.6, "asymmetry": 0.25, "Vzz_axis": "at 80° to its shortest bond (to O)", "isotope": "63Cu", "quadrupole_coupling_size_MHz": 83.0, "highest_NQR_line_MHz": 41.9}, "Se1": {"Vzz_1e21_V_per_m2": -36.6, "asymmetry": 0.07}, "Se2": {"Vzz_1e21_V_per_m2": -36.1, "asymmetry": 0.13}, "Se3": {"Vzz_1e21_V_per_m2": -36.3, "asymmetry": 0.07}, "Se4": {"Vzz_1e21_V_per_m2": -36.3, "asymmetry": 0.09}, "Cl1": {"Vzz_1e21_V_per_m2": 8.03, "asymmetry": 0.39, "isotope": "35Cl", "quadrupole_coupling_size_MHz": 15.9, "highest_NQR_line_MHz": 8.12}, "Cl2": {"Vzz_1e21_V_per_m2": 7.65, "asymmetry": 0.27, "isotope": "35Cl", "quadrupole_coupling_size_MHz": 15.1, "highest_NQR_line_MHz": 7.65}, "O1": {"Vzz_1e21_V_per_m2": 13.2, "asymmetry": 0.27, "isotope": "17O", "quadrupole_coupling_size_MHz": 8.18, "highest_NQR_line_MHz": 2.42}, "O2": {"Vzz_1e21_V_per_m2": 13.8, "asymmetry": 0.12, "isotope": "17O", "quadrupole_coupling_size_MHz": 8.52, "highest_NQR_line_MHz": 2.55}, "O3": {"Vzz_1e21_V_per_m2": 13.1, "asymmetry": 0.63, "isotope": "17O", "quadrupole_coupling_size_MHz": 8.11, "highest_NQR_line_MHz": 2.28}, "O4": {"Vzz_1e21_V_per_m2": 13.7, "asymmetry": 0.09, "isotope": "17O", "quadrupole_coupling_size_MHz": 8.45, "highest_NQR_line_MHz": 2.53}, "O5": {"Vzz_1e21_V_per_m2": 13.7, "asymmetry": 0.23, "isotope": "17O", "quadrupole_coupling_size_MHz": 8.5, "highest_NQR_line_MHz": 2.53}, "O6": {"Vzz_1e21_V_per_m2": 13.0, "asymmetry": 0.24, "isotope": "17O", "quadrupole_coupling_size_MHz": 8.05, "highest_NQR_line_MHz": 2.39}, "O7": {"Vzz_1e21_V_per_m2": 13.1, "asymmetry": 0.39, "isotope": "17O", "quadrupole_coupling_size_MHz": 8.11, "highest_NQR_line_MHz": 2.36}, "O8": {"Vzz_1e21_V_per_m2": 13.9, "asymmetry": 0.12, "isotope": "17O", "quadrupole_coupling_size_MHz": 8.59, "highest_NQR_line_MHz": 2.57}, "O9": {"Vzz_1e21_V_per_m2": 14.3, "asymmetry": 0.35, "isotope": "17O", "quadrupole_coupling_size_MHz": 8.84, "highest_NQR_line_MHz": 2.59}, "O10": {"Vzz_1e21_V_per_m2": 13.0, "asymmetry": 0.47, "isotope": "17O", "quadrupole_coupling_size_MHz": 8.04, "highest_NQR_line_MHz": 2.32}, "O11": {"Vzz_1e21_V_per_m2": 13.8, "asymmetry": 0.17, "isotope": "17O", "quadrupole_coupling_size_MHz": 8.53, "highest_NQR_line_MHz": 2.54}, "O12": {"Vzz_1e21_V_per_m2": 13.3, "asymmetry": 0.15, "isotope": "17O", "quadrupole_coupling_size_MHz": 8.21, "highest_NQR_line_MHz": 2.45}}}, "structure": {"cell": {"a": 7.05, "b": 9.174, "c": 12.031, "alpha": 70.33, "beta": 72.88, "gamma": 70.58}, "sites": [["Gd", "2i", 0.2338, 0.1129, 0.4298], ["Gd", "2i", 0.2476, 0.4161, 0.086], ["Cu", "2i", 0.0745, 0.6494, 0.3465], ["Cu", "2i", 0.4202, 0.8756, 0.1612], ["Se", "2i", 0.0329, 0.9073, 0.7476], ["Se", "2i", 0.0842, 0.2351, 0.9037], ["Se", "2i", 0.4429, 0.2348, 0.592], ["Se", "2i", 0.4717, 0.5641, 0.7478], ["Cl", "2i", 0.1061, 0.6206, 0.5388], ["Cl", "2i", 0.4374, 0.8547, 0.9681], ["O", "2i", 0.0167, 0.3521, 0.0016], ["O", "2i", 0.0088, 0.0003, 0.6017], ["O", "2i", 0.0673, 0.622, 0.1926], ["O", "2i", 0.111, 0.2196, 0.2356], ["O", "2i", 0.1277, 0.9605, 0.1746], ["O", "2i", 0.2021, 0.206, 0.6184], ["O", "2i", 0.3133, 0.2718, 0.8267], ["O", "2i", 0.3595, 0.3246, 0.2787], ["O", "2i", 0.3697, 0.596, 0.3018], ["O", "2i", 0.4366, 0.9274, 0.3067], ["O", "2i", 0.4564, 0.8557, 0.5236], ["O", "2i", 0.4563, 0.5074, 0.9006]], "relaxed_in": "r²SCAN+U (U = 3 eV on Cu)", "starting_structure": "a measured one from the Crystallography Open Database"}, "ground_state": {"method": "r²SCAN+U", "program": "dft", "energy_above_hull_meV_per_atom": 1, "magnetic_order": "ferrimagnetic", "kind_of_order_is_decided_in_this_method": false}, "notes_on_the_results": {"notes": ["By Löwdin's projections, Cu1's d orbitals hold 9.29 electrons, and dxy + dx²−y² − (dxz + dyz)/2 − dz² is −0.64, with z along the axis of Vzz; Cu2's d orbitals hold 9.28 electrons, and dxy + dx²−y² − (dxz + dyz)/2 − dz² is −0.64, with z along the axis of Vzz. These counts move charge from anions to cations, so they compare only between sites with like neighbours, and to about 0.03 electron. A positive imbalance makes Vzz more positive, but uneven p orbitals, which aren't counted, often outweigh it.", "Where the asymmetry is near 1, Vzz's sign and axis say little.", "The remaining notes are on the crystal's structure and ground state.", "The magnetic order is undecided, since the lowest states are too close to rank with confidence. Its opposed Gd and Cu moments are equal, as in an antiferromagnet, and it counts as ferrimagnetic only because no symmetry relates their sites.", "The electrons with a U may settle in several states, and this is the lowest that a search found in this cell."]}, "run_times": {"this_property": ["r²SCAN+U single point with electric field gradients (44 atoms, 72 k-points, spin-polarised): 5.0 min on 16 vCPUs (AMD EPYC).", "r²SCAN+U single point (44 atoms, 72 k-points, spin-polarised): 5.7 min on 16 vCPUs (AMD EPYC).", "Together these used 2.8 vCPU-hours."]}}